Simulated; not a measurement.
{"formula": "LiTa3O8", "space_group": "C2/c", "property": "doping limits", "method": {"name": "r²SCAN supercells of the charged native defects, at one k-point, corrected for their size, and set against HSE06's band edges, with the energies of some that come near setting a limit from a larger supercell of 192 atoms", "program": "VASP 6.6.1, with our DFT code for the band edges and the permittivity, and pydefect 0.10.1 for the correction", "known_error": "Where two crystals' limits differed by 0.75 eV or more, the one with the lower value had reached the higher measured carrier density in 26 of 26 p-type pairs, mostly against three oxides, and 36 of 47 n-type ones, and in wide gaps the limits can be too hopeful by 0.7 eV or more."}, "notes": ["The limits are from vacancies of Li, Ta and O; interstitial Li, Ta and O; the antisites O on Li, O on Ta, Li on O, Ta on O, Ta on Li and Li on Ta. Of the sites of O, only three were calculated. Net charges are in brackets, with any spin. With its electrons paired, each is taken at its usual charges, or, if it has none, at growing charges of both signs, up to one that is too great for it, and beyond 4 only as far as its ions' full charges lead. Unpaired electrons are tried where one of those states has a level for them. A listed state needn't be the defect's stable one anywhere in the gap, and at a high charge may include carriers that the host traps beside it. The supercell has 96 atoms, and its images lie 10.1 Å apart. There, at one mean-value k-point, away from Γ, VASP relaxed 146 defect structures with PBEsol, and then, with r²SCAN, each defect's best at each charge that it held. A relaxation stops, often at its first step in the second functional, once it is predicted to gain under 4 meV more in the first or 8 meV in the second, and that gain is counted. One that runs out of steps may have up to 50 meV left. The size correction (after Kumagai and Oba) uses a static permittivity of 24 to 30 by axis.", "A limit is the Fermi level at which the first of these native defects costs nothing, and says nothing of whether a dopant dissolves or is shallow.", "The remaining notes are on the crystal's structure and ground state.", "In a wide-gap oxide of Ti, V, Nb, Ta, Mo or W, the gap in r²SCAN is typically 0 to 15% below the measured edge of absorption, by our tests."], "structure": {"cell": {"a": 9.429, "b": 11.565, "c": 5.045, "beta": 90.95}, "sites": [["Li", "4e", 0, 0.1571, 0.25], ["Ta", "4e", 0, 0.6692, 0.25], ["Ta", "8f", 0.2406, 0.0868, 0.7463], ["O", "8f", 0.1167, 0.197, 0.6048], ["O", "8f", 0.1166, 0.3219, 0.0754], ["O", "8f", 0.1325, 0.4365, 0.5817], ["O", "8f", 0.1461, 0.0491, 0.0639]], "relaxed_in": "r²SCAN", "starting_structure": "a calculated one from the Materials Project"}, "values": {"host_band_gap_eV": 4.94, "p_type_limit_above_valence_band_eV": 2.14, "n_type_limit_below_conduction_band_eV": 0.01, "growth_for_these_limits": "the best for each doping", "are_only_lower_bounds": true}, "ground_state": {"method": "r²SCAN", "program": "our DFT code", "energy_above_hull_meV_per_atom": 0, "magnetic_order": "none"}, "notes_on_the_results": {"notes": ["Aligned by the mean electrostatic potential, HSE06's valence-band top lies 0.70 eV below r²SCAN's, and its conduction-band bottom 0.33 eV above r²SCAN's, whose gap is 3.91 eV with the supercell's settings. These values leave out spin–orbit coupling, which narrows the ground state's gap by 0.03 eV. HSE06 can make a gap this wide too narrow, and both limits too hopeful. In our tests the limits were up to 0.7 eV too hopeful in main-group oxides and nitrides, and the gaps fell shortest in salts, while those of titanates and a tantalate were about right. The chemical potentials are bounded by the crystal's competing phases, calculated in our DFT code with r²SCAN at 0 K, and by O₂ at 1000 K and 1 bar, with free energies from CODATA and the NIST-JANAF tables. Any lower form of its own formula is ignored.", "With r²SCAN, VASP also relaxed the defects that come within 0.2 eV of setting a limit in a larger supercell, of 192 atoms whose images lie 13.7 Å apart, and corrected them likewise. That changed their energies by +0.27 eV for Ta on Li (4+), +0.32 eV for interstitial Ta (5+), +0.01 eV for the Li vacancy (−), +0.33 eV for Li on Ta (4−) and +0.41 eV for the Ta vacancy (5−). The results include those changes, while the structures and the other defects' energies are the first cell's. The first cell alone gave a p-type limit of 2.21 eV and an n-type limit of 0.08 eV. In our tests, doubling the cell once more moved such defects' pinning levels by 0.03 eV on average, either way, and by 0.16 at most.", "p-type limit: 2.14 eV, counted from the valence-band top into the gap. With the Fermi level there, Ta on Li (4+) costs nothing. This is in the growth that favours p-type doping most, with chemical potentials, counted from the elements at 0 K, of −3.31 eV for Li, −8.12 eV for Ta and −1.10 eV for O, in equilibrium with O₂ gas at 1000 K and 1 bar and solid LiTaO₃ from the Materials Project.", "In that growth, with the Fermi level at the valence-band top, the formation energies, in the order in which the donors would pin it, are −8.57 eV for Ta on Li (4+), −9.63 eV for interstitial Ta (5+), −1.88 eV for interstitial Li (+), −4.79 eV for Ta on Li (3+, spin 1/2), −5.98 eV for interstitial Ta (4+, spin 1/2), −2.83 eV for the O vacancy (2+), −4.19 eV for Li on O (3+), −8.15 eV for Ta on O (7+), −6.04 eV for Ta on O (6+, spin 1/2), −3.56 eV for Ta on O (5+), −0.51 eV for Li on O (2+, spin 1/2), −0.07 eV for Ta on O (4+, spin 1/2), 1.49 eV for O on Li (3+), 1.95 eV for O on Li (2+, spin 1/2), 3.62 eV for Ta on O (3+, spin 1), 5.60 eV for O on Ta (3+), 5.69 eV for O on Ta (2+, spin 1/2), 3.34 eV for O on Li (+), 3.39 eV for Li on O (+), 7.07 eV for Ta on O (2+, spin 1/2), 8.15 eV for O on Ta (+, spin 1) and 11.13 eV for Ta on O (+). Ta on Li (4+) has 6 O at 1.96 to 2.09 Å, where Li had 6 O at 2.09 to 2.38 Å.", "n-type limit: 0.01 eV, counted from the conduction-band bottom into the gap. With the Fermi level there, the Li vacancy (−) and Li on Ta (4−) cost nothing. By HSE06's edges that is too near the edge to tell whether n-type doping is hindered. This is in the growth that favours n-type doping most, with chemical potentials, counted from the elements at 0 K, of −1.88 eV for Li, −0.39 eV for Ta and −4.18 eV for O, in equilibrium with solid LiTa₄O₈ (structure by analogy). The limit depends on how stable solid LiTa₄O₈ really is, for which only a predicted structure was used.", "In that growth, with the Fermi level at the conduction-band bottom, the formation energies, in the order in which the acceptors would pin it, are −0.01 eV for the Li vacancy (−), −0.06 eV for Li on Ta (4−), 1.08 eV for the Ta vacancy (5−), 2.96 eV for O on Ta (7−), 1.00 eV for interstitial O (2−), 1.94 eV for O on Li (3−), 4.91 eV for O on Ta (6−, spin 1/2), 3.69 eV for the Ta vacancy (4−, spin 1/2), 2.90 eV for Li on Ta (3−, spin 1/2), 2.97 eV for Li on O (3−), 3.67 eV for Ta on O (3−), 6.24 eV for O on Ta (5−), 2.99 eV for Li on O (2−, spin 1/2), 3.76 eV for Ta on O (2−, spin 1/2), 7.89 eV for O on Ta (4−, spin 1/2), 4.43 eV for O on Li (2−, spin 1/2), 3.35 eV for Li on O (−, spin 1), 10.55 eV for O on Ta (3−), 4.14 eV for interstitial O (−, spin 1/2), 4.20 eV for Ta on O (−), 6.10 eV for O on Li (−), 12.81 eV for O on Ta (2−, spin 1/2) and 16.15 eV for O on Ta (−). Around the Li vacancy (−), its 6 nearest O (at first 2.09 to 2.38 Å away) move about 0.1 Å outwards.", "A self-trapped electron in the perfect crystal, which isn't counted here, costs nothing with the Fermi level perhaps 0.16 eV below the conduction-band bottom, so by this method it pins the Fermi level there first."]}, "run_times": {"this_property": ["Our DFT code, r²SCAN single point (24 atoms, 36 k-points): 7 s on 4 vCPUs (AMD EPYC 9R45).", "Our DFT code, HSE06 single point with band energies (24 atoms, 24 k-points, bands at 6 k-points): 64 s on 16 vCPUs (AMD EPYC).", "Our DFT code, r²SCAN single point with band energies (24 atoms, 90 k-points, bands at 4 k-points): 7 s on 16 vCPUs (AMD EPYC).", "Our DFT code, r²SCAN DFPT Γ-point phonons, permittivity and Born charges with their ground state (24 atoms, 36 k-points, further k-points of its own for the field's response): 52 s on 16 vCPUs (AMD EPYC).", "pydefect, finite-size charge corrections, 200 runs: 2 to 3 s each on 4 vCPUs, summing to 7.0 min.", "Its runs, timed or not, include those on the perfect crystal, and any on an element, but not those behind its hull of competing phases."]}}